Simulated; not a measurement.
{"formula": "NaTlRhF6", "space_group": "P4_2nm", "property": "band gap", "method": {"name": "HSE06, without phonons or spin–orbit coupling, but for the values that name the coupling", "program": "dft", "known_error": "In our tests HSE06 closed several narrow gaps, of up to 0.3 eV, and an optical one of 0.75 eV. A zero can also be false where the real crystal has a lower symmetry."}, "notes": ["The calculation keeps the crystal's symmetry, so it could miss a gap that needs orbitals or charges to order, or atoms to pair."], "caution": "The crystal's structure or ground state is in some doubt; see the notes after the results.", "values": {"band_gap_eV": 0.0, "band_gap_with_spin_orbit_eV": 0.0}, "structure": {"cell": {"a": 5.171, "c": 10.416}, "sites": [["Na", "2a", 0, 0, 0], ["Tl", "2a", 0, 0, 0.3271], ["Rh", "2a", 0, 0, 0.6648], ["F", "4c", 0.1715, 0.1715, 0.8092], ["F", "4c", 0.1852, 0.1852, 0.5301], ["F", "4c", 0.2311, 0.2311, 0.1571]], "relaxed_in": "r²SCAN", "starting_structure": "a calculated one from the Alexandria database"}, "ground_state": {"method": "r²SCAN", "program": "dft", "energy_above_hull_meV_per_atom": 68, "band_gap_eV": 0.0, "band_gap_with_spin_orbit_eV": 0.0, "magnetic_order": "none"}, "notes_on_the_results": {"notes": ["The valence and conduction bands overlap, by at least 0.29 eV.", "When HSE06 is made self-consistent with spin–orbit coupling, any gap is still under 0.05 eV.", "The remaining notes are on the crystal's structure and ground state.", "In our runs, under 1% of the halogen-rich crystals that began from a measured structure were metals without moments. So the real crystal may distort, split its valences or take moments, and have a gap, though HSE06 seldom opened one in such a metal's own structure."]}, "run_times": {"this_property": ["HSE06 single point with band energies (18 atoms, 64 k-points, bands at 4 k-points): 66 s on 16 vCPUs (Intel Xeon).", "HSE06 single point (18 atoms, 64 k-points): 45 s on 16 vCPUs (Intel Xeon).", "HSE06+SOC single point (18 atoms, 64 k-points): 4.9 min on 32 vCPUs (Intel Xeon).", "Together these used 3.1 vCPU-hours."]}}